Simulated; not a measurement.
{"formula": "AgCuIn2S4", "space_group": "I-42m", "property": "point defect", "of": {"defect": "Cu vacancy"}, "method": {"name": "DD-RSH-CAM supercell at one k-point, with the atoms held where r²SCAN left them after a search in PBEsol, and corrected for its size", "program": "VASP 6.6.1, with our DFT code for the band gap and the permittivities, and pydefect 0.10.1 for the correction"}, "notes": ["Those differ slightly, which adds to the error of any difference between the runs, and can by itself fail a check.", "A shallow level's depth isn't the hybrid's own, since the model takes its mass and permittivity from the study in r²SCAN.", "The remaining notes are on the crystal's structure and ground state.", "r²SCAN puts Cu's and Ag's filled d levels too high, so such a compound's gap is typically 0.6 to 1.1 eV too narrow, and can close."], "caution": "Some of these results are doubtful; see the notes after them.", "structure": {"cell": {"a": 5.681, "c": 11.296}, "sites": [["Ag", "2a", 0, 0, 0], ["Cu", "2b", 0, 0, 0.5], ["In", "4d", 0, 0.5, 0.25], ["S", "8i", 0.2316, 0.2316, 0.3803]], "relaxed_in": "r²SCAN", "starting_structure": "a calculated one from the Alexandria database"}, "values": {"host_band_gap_eV": 1.5, "stable_charges": [0, -1], "transition_levels": [{"charges": "0/-1", "above_valence_band_eV": 0.08, "below_conduction_band_eV": 1.42, "kind": "shallow acceptor"}]}, "ground_state": {"method": "r²SCAN", "program": "our DFT code", "energy_above_hull_meV_per_atom": 6, "magnetic_order": "none"}, "notes_on_the_results": {"notes": ["Charges from +1 to −1 were calculated, in a supercell of 48 atoms whose images lie 10.6 Å apart. There, at one mean-value k-point, away from Γ, VASP relaxed six defect structures with PBEsol, and then, with r²SCAN, the best at each charge that the defect held. A relaxation stops, often at its first step in the second functional, once it is predicted to gain under 4 meV more in the first or 8 meV in the second, and that gain is counted. One that runs out of steps may have up to 50 meV left. The size correction (after Kumagai and Oba) uses a static permittivity of 9.9 to 11.2 by axis, from our DFT code's perturbation theory with r²SCAN. That functional gives this crystal a direct gap of only 0.31 eV, so the permittivity is a rough one, from a coarse k-mesh that avoids the points of high symmetry.", "VASP then ran DD-RSH-CAM on two of the defect's structures and on the perfect cell, with the atoms held. Those are the states that were stable in r²SCAN or might become so, and the hybrid hasn't tested any other charge. The valence-band top is the perfect cell's highest level, moved by r²SCAN's step from its k-point to the true top, and the gap of 1.5 eV is DD-RSH-CAM's by our DFT code. DD-RSH-CAM's share of exact exchange falls from 100% at short range to 12% at long range, which is the inverse of the crystal's electronic permittivity, and is half way between at 0.4 Å. In our tests DD-RSH-CAM gives Cu₂O its measured gap, but makes those of CuCl, CuBr and CuI 0.5 to 0.8 eV too wide.", "As the Fermi level rises through the gap, the defect's charge goes from 0 to −1. (0/−1) is shallow: no deeper state of its hole was found, and a hydrogen-like model with a calculated band mass of 0.68 free-electron masses binds it by roughly 0.08 eV. No positive state was found to be stable in the gap.", "Counting from the valence-band top, the study from r²SCAN's energies, in HSE06's gap of 1.1 eV, has (0/−1) shallow, about 0.08 eV from the valence-band top by a hydrogen-like model.", "At a charge of −1, its 4 nearest S (at first 2.30 Å away) move about 0.05 Å inwards.", "In DD-RSH-CAM some of the charge is in a band at a charge of 0, so that state is left out.", "These further numbers aren't settled. A state at a charge of 0 isn't counted, since some of the charge is in a band. If it is counted, then by DD-RSH-CAM's own states, at 0 and −1, (0/−1) lies 0.29 eV above the valence-band top. The energy of so spread a hole depends on the cell. At its one k-point, the perfect crystal's highest filled level lies 0.09 eV below the valence-band top, and the hole gains up to 0.21 eV by exchange with itself."], "on_the_method": {"known_error": "This sort of defect wasn't checked systematically, but donors' levels deeper than 0.1 eV were 0.4 eV from measured ones on average, and anion vacancies' 0.2 eV."}}, "run_times": {"this_property": ["Our DFT code, r²SCAN DFPT permittivity and Born charges with their ground state (8 atoms, 200 k-points, 10×10×10 k-mesh for the density and further k-points of its own for the field's response): 76 s on 16 vCPUs (AMD EPYC).", "Our DFT code, RPA@r²SCAN dielectric matrix at one q-point with its ground state (8 atoms, 4 k-points, 760 empty bands, 150 eV screening cutoff): 14 s on 16 vCPUs (AMD EPYC).", "Our DFT code, DD-RSH-CAM single point (8 atoms, 75 k-points): 53 s on 16 vCPUs (AMD EPYC).", "Our DFT code, r²SCAN single point (8 atoms, 75 k-points): 7 s on 4 vCPUs (AMD EPYC).", "Our DFT code, HSE06 single point (8 atoms, 75 k-points): 29 s on 16 vCPUs (AMD EPYC).", "Our DFT code, r²SCAN single point with band energies (8 atoms, 5×5×5 k-mesh, bands at 4 k-points): 8 s on 4 vCPUs (AMD EPYC).", "Our DFT code, r²SCAN DFPT permittivity and Born charges with their ground state (8 atoms, 75 k-points): 9.4 min on 4 vCPUs (AMD EPYC).", "Our DFT code, r²SCAN DFPT Γ-point phonons with their ground state (8 atoms, 75 k-points): 7.6 min on 16 vCPUs (AMD EPYC).", "pydefect, finite-size charge corrections, 6 runs: 2 to 3 s each on 4 vCPUs, summing to 14 s.", "Its runs, timed or not, include those on the perfect crystal, and the semilocal search for the defect's structures."]}}